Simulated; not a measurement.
{"formula": "MnGa2S4", "space_group": "I-42m", "property": "relaxed structure and formation energy", "method": {"name": "r²SCAN", "program": "dft", "known_error": "On compounds other than oxides and halides in our tests, it missed measured formation enthalpies by 0.06 eV per atom and volumes by 1.6% on average. Its competing phases and elements may have used any of our builds. Put on one zero, their energies agreed within 0.13 meV per atom in nine of ten, but about one magnetic run in fifty ended in another state."}, "notes": ["A learned potential took the relaxation's first steps, and DFT finished it. No distortion of lower symmetry was looked for, except any that an order of spins or orbitals brings, so the crystal may be unstable against one.", "The hull is built from a list of measured and predicted phases of these elements, in the same method. Most of those were relaxed by a learned potential and then loosely by DFT, which in a few left the potential's cell as it was.", "In our tests the cohesive energies of 22 transition metals missed by 0.4 eV per atom on average, and a compound carries its elements' errors in proportion.", "Its gap is called direct or indirect in the zone of the magnetic cell, which is twice as large as the crystal's primitive cell and folds its bands.", "r²SCAN can choose the wrong magnetic order, or give one to a crystal that really has none."], "caution": "Some of these results are doubtful; see the notes after them.", "values": {"formation_energy_eV_per_atom": -0.908, "energy_above_hull_meV_per_atom": 11, "cohesive_energy_eV_per_atom": 3.87, "band_gap_eV": 1.78, "gap_is_direct": true, "least_direct_gap_eV": 1.78, "density_g_per_cm3": 3.54, "volume_Å3_per_atom": 21.63, "magnetic_order": "antiferromagnetic", "kind_of_order_is_decided_in_this_method": true, "net_moment_μB_per_formula_unit": 0.0, "dimensions_of_bonding": 3, "is_polar": false, "nearest_neighbours_Å": {"Ga–S": 2.29, "Mn–S": 2.41}, "neighbours": {"Mn": "4 S at 2.41 Å [MnS₄ tetrahedron]", "Ga": "4 S at 2.29 Å [GaS₄ tetrahedron]", "S": "2 Ga at 2.29 Å and 1 Mn at 2.41 Å"}, "shortest_distances_of_other_pairs_Å": {"Ga–Ga": 3.67, "Mn–Ga": 3.83}, "lowest_mixture_of_other_formulas": [{"formula": "MnGa6S10", "space_group": "C2", "share_of_atoms": 0.809, "formation_energy_eV_per_atom": -0.852, "structure_is_by_analogy": true}, {"formula": "MnS", "space_group": "F-43m", "share_of_atoms": 0.191, "formation_energy_eV_per_atom": -1.12, "structure_is_from": "the Materials Project"}], "energy_above_that_mixture_meV_per_atom": -5}, "measured": ["Measured on MnGa2S4 (I-4): band gap 3.47 eV (single crystal, in the basal plane, spectroscopic ellipsometry).", "Measured on MnGa2S4 (I-4): band gap 3.75 eV (single crystal, along c, spectroscopic ellipsometry).", "Measured on MnGa2S4 (α, C2/c): density 3.6 g/cm³ (X-ray density).", "Measured on MnGa2S4 (C2/c): volume 20.77 Å³/atom (diffraction)."], "structure": {"cell": {"a": 5.189, "c": 11.246}, "sites": [["Mn", "2a", 0, 0, 0], ["Ga", "4d", 0, 0.5, 0.25], ["S", "8i", 0.2371, 0.2371, 0.3722]], "relaxed_in": "r²SCAN", "before_relaxation": {"source": "a calculated one from the Alexandria database", "space_group": "I-42m", "cell": {"a": 5.231, "c": 11.255}, "sites": [["Mn", "2a", 0, 0, 0], ["Ga", "4d", 0, 0.5, 0.25], ["S", "8i", 0.2383, 0.2383, 0.3736]]}}, "notes_on_the_results": {"notes": ["Through its 4 S, Mn shares corners with 8 Ga. Through its 4 S, Ga shares corners with 4 Mn and 4 Ga (Ga–S–Ga 106°).", "The formation energy is relative to antiferromagnetic δ-Mn (lower in r²SCAN than its usual form), α-Ga and orthorhombic S₈.", "The crystal lies 11 meV per atom above another structure of this formula, one from the Materials Project in space group I-4. That structure has a formation energy of −0.919 eV per atom and 21.8 Å³ per atom, and is listed with 7 atoms in its primitive cell. On its own mesh of k-points, that structure's gap is 2.1 eV in r²SCAN (a full calculation may find another magnetic order, and a gap that differs by about 1 eV). The Materials Project or the COD lists a sample in that space group.", "The MnS in the mixture lies 45 meV per atom below its usual form, which is in space group Fm-3m (COD 9008675).", "Without a U, the gap in r²SCAN of a compound with moments on an open d shell can be several times too narrow."]}, "run_times": {"relaxation_and_ground_state": ["The learned potential PET-OMat, first guess at the structure, which DFT may not use (7 atoms): 11 s on 4 vCPUs (AMD EPYC).", "r²SCAN single point, 9 runs (spin-polarised): from 6 s (7 atoms, 64 k-points, light settings) to 12 s (7 atoms, 256 k-points) on 4 vCPUs (AMD EPYC), summing to 79 s.", "r²SCAN single point (14 atoms, 128 k-points, spin-polarised): 12 s on 16 vCPUs (AMD EPYC).", "r²SCAN relaxation (7 atoms, 75 k-points, spin-polarised, 5 steps): 12 s on 4 vCPUs (AMD EPYC).", "r²SCAN single point with band energies, 2 runs (14 atoms, 128 k-points, spin-polarised): 13 s (bands at 10 k-points) and 20 s (bands at 55 k-points) on 16 vCPUs (AMD EPYC).", "Together these used 19 vCPU-minutes."]}}